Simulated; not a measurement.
{"formula": "Rb3Nb2S11", "space_group": "P2_1/c", "property": "orbital make-up of the electronic states", "method": {"name": "r²SCAN+rVV10, with Löwdin's projections of the states", "program": "our DFT code", "known_error": "In our tests on 61 crystals, our DFT code and VASP agreed within 0.05 eV on a centre and 1 point on a share nine times in ten, but another choice of orbitals often changes a share by 10 to 60% of itself, and typically moves a centre by 0.1 eV, or by 0.3 for an early metal's d and 0.7 for a metal's p."}, "notes": ["Our DFT code projects the states on free atoms' orbitals, made orthogonal by Löwdin's method, and our own script averages over energy, so counts and shares are approximate.", "A shell's centre is the mean energy of the middle 80% of its filled states, over all its element's atoms, and its marks are the means around their 10% and 90% points. Its count includes its share of the bonds, so a formally empty shell has one too.", "Energies are from the valence-band top, and states are counted down to −17 eV. A shell may have gaps between its marks, so its centre is a mean and needn't be a level. Weight in a distant band can pull a mark far out, and the centre too.", "The shares of the highest filled and the lowest empty state are means over any states that are degenerate with them. Those within 0.3 eV can differ, since a flatter band nearby can outweigh that state.", "The rest of the states lies in shells that aren't named, such as most elements' outer s, or in no orbital, as between the atoms. Most metals' empty p shells aren't projected on, so their neighbours' counts and shares take in part of that weight.", "These states are calculated without spin–orbit coupling, which would split Rb 4p.", "The remaining notes are on the crystal's structure and ground state.", "The gap in r²SCAN+rVV10 is typically 20 to 30% too narrow, by our tests."], "values": {"filled_shells": {"Rb 4p": {"electrons_per_atom": 6.0, "centre_eV": -10.58, "lower_mark_eV": -10.9, "upper_mark_eV": -10.4}, "Nb 4d": {"electrons_per_atom": 3.9, "centre_eV": null, "lower_mark_eV": null, "upper_mark_eV": -1.7}, "S 3p": {"electrons_per_atom": 4.4, "centre_eV": -3.0, "lower_mark_eV": -6.1, "upper_mark_eV": -0.7}}, "shares_within_0.3_eV_of_the_valence_band_top_percent": {"S 3p": 94, "Nb 4d": 3, "the rest": 3}, "shares_within_0.3_eV_of_the_conduction_band_bottom_percent": {"Nb 4d": 44, "S 3p": 43, "the rest": 13}, "shares_of_the_highest_filled_state_percent": {"S 3p": 95, "Nb 4d": 3, "the rest": 3}, "shares_of_the_lowest_empty_state_percent": {"Nb 4d": 46, "S 3p": 41, "the rest": 13}}, "structure": {"cell": {"a": 11.738, "b": 7.973, "c": 19.13, "beta": 104.83}, "sites": [["Rb", "4e", 0.0051, 0.1707, 0.3414], ["Rb", "4e", 0.2313, 0.1839, 0.1159], ["Rb", "4e", 0.4548, 0.148, 0.356], ["Nb", "4e", 0.1994, 0.7316, 0.995], ["Nb", "4e", 0.2873, 0.6344, 0.3357], ["S", "4e", 0.0038, 0.1254, 0.5151], ["S", "4e", 0.0796, 0.5126, 0.4529], ["S", "4e", 0.1023, 0.7268, 0.8382], ["S", "4e", 0.2002, 0.6069, 0.7763], ["S", "4e", 0.2247, 0.081, 0.762], ["S", "4e", 0.2583, 0.0536, 0.4712], ["S", "4e", 0.2548, 0.0059, 0.9497], ["S", "4e", 0.2623, 0.7359, 0.6137], ["S", "4e", 0.3752, 0.6359, 0.9603], ["S", "4e", 0.4771, 0.7137, 0.3127], ["S", "4e", 0.4885, 0.5618, 0.4027]], "relaxed_in": "r²SCAN+rVV10", "starting_structure": "a measured one from the Crystallography Open Database"}, "ground_state": {"method": "r²SCAN+rVV10", "program": "our DFT code", "energy_above_hull_meV_per_atom": 0, "magnetic_order": "none"}, "notes_on_the_results": {"notes": ["Part of Nb 4d lies far down, among the s bands, which pull its lower mark down to −10.2 eV, and can pull its centre too, which comes out at −3.57 eV, so neither is given as a value.", "The highest energy at which Rb 4p holds most of the states is −10.28 eV, and the next band begins 4.15 eV above that."]}, "run_times": {"this_property": ["Our DFT code, r²SCAN+rVV10 single point with density of states (64 atoms, 36 k-points, 105-point k-mesh for the density of states): 9.3 min on 16 vCPUs (Intel Xeon)."]}}